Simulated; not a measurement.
{"formula": "Ni4PtGa3", "space_group": "Pmma", "property": "optical response and colour of a metal", "method": {"name": "r²SCAN", "program": "dft", "known_error": "In our tests on 21 metals, its reflectance near 633 nm missed the measured one by 4 percentage points in the median, but by 19 to 28 in copper, TiN and AuAl₂, and in an earlier test by 38 in VN."}, "notes": ["The spectrum is that of independent particles, without local fields or spin–orbit coupling. The free electrons' damping isn't calculated, but taken as 0.1 eV. The transitions between bands are smeared by 0.1 eV, and their lifetimes, which would smooth peaks and dips, are left out.", "A reflectance is a flat surface's at normal incidence, and the colour is that of its mirror reflection in daylight. They and ε are means over polarisations. The film is free-standing and has that mean ε, and the sunlight is AM1.5G. The sphere is far smaller than the wavelength, and a value for a range is a mean over photon energy.", "The lowest plasmon is taken as the first energy at which ε₁ rises through zero with an ε₂ under 2, or under 5 if that zero is sharp. The strongest peak of energy loss can lie far higher. Over 8 eV ε₁ often grazes zero, so the plasmon can be many eV wide, and another zero could have counted. Its energy hasn't been tested against measurement."], "structure": {"cell": {"a": 8.386, "b": 5.398, "c": 4.333}, "sites": [["Ni", "4g", 0, 0.2624, 0], ["Ni", "4k", 0.25, 0.2587, 0.3649], ["Pt", "2c", 0, 0, 0.5], ["Ga", "2d", 0, 0.5, 0.5], ["Ga", "2e", 0.25, 0, 0.8805], ["Ga", "2f", 0.25, 0.5, 0.8913]], "relaxed_in": "r²SCAN", "starting_structure": "a calculated one from the Alexandria database"}, "values": {"unscreened_plasma_energy_of_free_electrons_eV": 4.14, "least_unscreened_plasma_energy_over_polarisations_eV": 3.74, "polarisation_of_plasmon_and_onset": "along c", "lowest_plasmon_eV": 15.74, "interband_onset_eV": null, "reflectance_percent": {"450 nm": 47, "550 nm": 56, "633 nm": 61, "650 nm": 62}, "permittivity_at_633_nm": {"ε1": -7.1, "ε2": 17}, "interband_ε2": {"0.5 eV": 89, "0.75 eV": 55, "1 eV": 39, "1.25 eV": 32, "1.5 eV": 26, "2 eV": 17, "3 eV": 9.1, "5 eV": 9.3}, "plasmonic_quality_−ε1/ε2_at_633_nm": 0.41, "colour_CIELAB": {"L*": 80, "a*": 1, "b*": 9, "C*": 9}, "sunlight_absorbed_by_an_opaque_piece_percent": 38, "daylight_through_a_10_nm_film_percent": 29, "width_of_hyperbolic_range_eV": 0.0, "absorption_of_a_small_sphere_in_water_um2_per_um3": {"400 to 700 nm": 21, "700 to 1350 nm": 4.7}, "mean_interband_ε2_from_800_to_2500_nm": 45}, "ground_state": {"method": "r²SCAN", "program": "dft", "energy_above_hull_meV_per_atom": 88, "magnetic_order": "none"}, "notes_on_the_results": {"notes": ["The free electrons' plasma energy is 4.14 eV (3.9 along a, 3.7 along b and 4.8 along c). The plasmon is given for light polarised along c, where the crystal conducts best. That polarisation's ε₁ first rises through zero at 3.23 eV, but with an ε₂ of 8.5 that is too damped to count as a plasmon. The lowest zero that is sharp, or has little loss, is the plasmon at 15.74 eV.", "Up to 8 eV, the mean ε₂ of the transitions between bands has a local peak of 11 at 5.7 eV. For light polarised along c, the ε₂ of the transitions between bands is already over 1 at 0.3 eV, the lowest energy that is looked at, so no onset is given. A clear window, in which it stays under 1 just above the plasmon, is looked for only where the plasmon lies under 5 eV.", "At 633 nm, depending on the polarisation, it reflects 63% along a, 56% along b and 63% along c, a contrast of 7 points.", "The absorption of a small sphere of it in water has no strong, clear peak between 0.5 and 5 eV, but rises to 42 μm² per μm³ by 5 eV. The sphere's plasmon needs ε₁ near −3.5 and a small ε₂.", "From 2.77 eV to 3.22 eV, ε₁ is negative for one polarisation and positive for another, and that is the widest of several such stretches. But to count as hyperbolic it has to be larger in size than ε₂ in both, and no such range is 0.05 eV wide. Within that stretch it comes nearest at 3.03 eV, where ε is −1.3 + 9.4i along a, 1.8 + 9.0i along b and −1.8 + 8.7i along c."]}, "run_times": {"this_property": ["r²SCAN single point with independent-particle optics (16 atoms, 320 k-points, 160-point k-mesh for the optics, 245 bands, k·p interpolation between the k-points): 7.0 min on 4 vCPUs (Intel Xeon)."]}}